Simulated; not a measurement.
{"formula": "Cs2NiO2", "space_group": "I4/mmm", "property": "band gap and magnetic moments under pressure", "method": {"name": "r²SCAN+U+rVV10 (U = 2.4 eV on Ni), from cells of slightly less and more volume with the shape and atoms relaxed, at 0 K", "program": "dft", "known_error": "In our tests of r²SCAN on nine mostly stiff crystals without moments, the gap's dE/d ln V was on average 1.0 eV from the measured one and its dE/dP 7 meV per GPa, though a soft crystal's error per GPa can be many times that, and those tests say nothing of a magnet's slopes."}, "notes": ["The remaining notes are on the crystal's structure and ground state.", "In our tests on oxides, the gap in r²SCAN with a U missed measured ones by 0.5 eV on average, and was about as often too wide as too narrow.", "r²SCAN+U+rVV10 can choose the wrong magnetic order, or give one to a crystal that really has none."], "caution": "Some of these results are doubtful; see the notes after them.", "structure": {"cell": {"a": 4.336, "c": 13.553}, "sites": [["Cs", "4e", 0, 0, 0.3477], ["Ni", "2a", 0, 0, 0], ["O", "4e", 0, 0, 0.1248]], "relaxed_in": "r²SCAN+U+rVV10 (U = 2.4 eV on Ni)", "starting_structure": "a calculated one from the Materials Project"}, "values": {"gap_slope_with_pressure_meV_per_GPa": -21.7, "gap_slope_with_log_volume_eV": 0.62, "least_direct_gap_slope_with_log_volume_eV": 0.42, "log_moment_slope_with_log_volume": 0.08, "hydrostatic_bulk_modulus_GPa": 28.6}, "ground_state": {"method": "r²SCAN+U+rVV10", "program": "dft", "energy_above_hull_meV_per_atom": 0, "band_gap_eV": 2.76, "magnetic_order": "antiferromagnetic"}, "notes_on_the_results": {"notes": ["With 2% less and more volume (steps of 0.02 in ln V), and the shape and atoms relaxed, in the same magnetic order, the pressure changes by +0.60 and −0.54 GPa, which is a bulk modulus of 28.6 GPa. Each 1% of volume changes a by 0.42% and c by 0.17%.", "The r²SCAN+U+rVV10 gap changes by −13 meV when squeezed and by +12 meV when stretched, so dE/d ln V is 0.62 eV and dE/dP is −21.7 meV per GPa.", "The least direct gap changes by −9 meV when squeezed and by +8 meV when stretched, so its dE/d ln V is 0.42 eV and its dE/dP is −14.6 meV per GPa.", "The integral of the spin density's size, which is 0.46 μB per atom, changes by −0.15% when squeezed and by +0.15% when stretched, so d ln m/d ln V is 0.08.", "A slope of under 1 eV in the volume is within the method's error, so even its sign is unsure."]}, "run_times": {"this_property": ["r²SCAN+U+rVV10 relaxation in a fixed cell, 7 runs (10 atoms, 144 k-points, spin-polarised): from 15 s (2 steps) to 24 s (3 steps) on 16 vCPUs (AMD EPYC), summing to 2.2 min.", "r²SCAN+U+rVV10 single point with band energies, 3 runs (10 atoms, 144 k-points, bands at 45 k-points, spin-polarised): 14 to 22 s each on 16 vCPUs (AMD EPYC), summing to 53 s.", "Together these used 50 vCPU-minutes."]}}